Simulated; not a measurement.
{"formula": "MgCdGe2As4", "space_group": "I-4", "property": "Seebeck coefficient against doping and temperature", "of": {"carriers": "electrons"}, "method": {"name": "Boltzmann equation at a constant relaxation time, on r²SCAN's bands with spin–orbit coupling and without rVV10", "program": "The DFT code and BoltzTraP2 26.3.1", "known_error": "In our tests on 18 doped crystals with gaps under 1 eV in r²SCAN, it missed 76 measured coefficients by 24 μV/K in the median, and nine in ten by under 100."}, "notes": ["BoltzTraP2 interpolated the bands from 223 k-points that symmetry leaves distinct, and misses further points near the edges by about 1 meV.", "Each mass is that of one parabolic band with as many electrons and the same conductivity or Seebeck coefficient. Those are of the electrons alone, and count the undoped crystal's own among them.", "The values without an axis are for grains of all orientations side by side.", "While one sign of carrier conducts, the coefficient depends on how the relaxation time changes with energy, and not on its length. The second set of values has scattering in proportion to the density of states, which in doped crystals missed measurements by more, nearly always falling short, and sometimes had the wrong sign.", "Doping only moves the Fermi level in the static crystal's bands, which is crude at 10²¹ per cm³. Phonon drag and polarons are left out, and whether the crystal can be so doped or so heated isn't calculated."], "caution": "Some of these results are doubtful; see the notes after them.", "values": {"net_doping_per_cm3": [1e+18, 1e+19, 1e+20, 1e+21], "seebeck_coefficient_microvolt_per_K": {"300 K": [-167, -53, -60, null], "600 K": [-259, -111, -110, null], "900 K": [-342, -193, -158, null]}, "seebeck_coefficient_with_scattering_by_density_of_states_microvolt_per_K": {"300 K": [-115, -16, 58, null], "600 K": [-191, -42, 61, null], "900 K": [-250, -81, 36, null]}, "seebeck_coefficient_by_axis_microvolt_per_K": {"a": {"300 K": [-168, -54, -62, null], "600 K": [-261, -114, -113, null], "900 K": [-346, -197, -162, null]}, "c": {"300 K": [-166, -51, -55, null], "600 K": [-255, -107, -101, null], "900 K": [-333, -183, -147, null]}}, "conductivity_over_relaxation_time_1e18_per_ohm_m_s": {"300 K": [0.35, 2.6, 13, null], "600 K": [0.3, 2.4, 12, null], "900 K": [0.24, 1.9, 11, null]}, "conductivity_over_relaxation_time_by_axis_1e18_per_ohm_m_s": {"a": {"300 K": [0.34, 2.6, 13, null], "600 K": [0.3, 2.4, 13, null], "900 K": [0.24, 2.0, 11, null]}, "c": {"300 K": [0.35, 2.5, 11, null], "600 K": [0.3, 2.3, 10, null], "900 K": [0.23, 1.9, 9.4, null]}}, "undoped_seebeck_coefficient_microvolt_per_K": {"600 K": -432, "900 K": -288}, "undoped_seebeck_coefficient_with_scattering_by_density_of_states_microvolt_per_K": {"600 K": -618, "900 K": -403}, "undoped_seebeck_coefficient_by_axis_microvolt_per_K": {"a": {"600 K": -450, "900 K": -300}, "c": {"600 K": -398, "900 K": -263}}, "undoped_conductivity_over_relaxation_time_1e18_per_ohm_m_s": {"600 K": 0.002, "900 K": 0.043}, "undoped_conductivity_over_relaxation_time_by_axis_1e18_per_ohm_m_s": {"a": {"600 K": 0.0019, "900 K": 0.043}, "c": {"600 K": 0.002, "900 K": 0.043}}, "undoped_carriers_of_each_sign_per_cm3": {"600 K": 5400000000000000.0, "900 K": 1.5e+17}, "fermi_level_above_the_conduction_band_bottom_eV": {"300 K": [0.04, 0.19, 0.47, null], "600 K": [-0.01, 0.17, 0.44, null], "900 K": [-0.1, 0.11, 0.38, null]}, "conductivity_mass_in_electron_masses": {"300 K": [0.082, 0.11, 0.23, null], "600 K": [0.095, 0.12, 0.24, null], "900 K": [0.12, 0.15, 0.26, null]}, "seebeck_mass_in_electron_masses": {"300 K": [0.072, 0.083, 0.44, null], "600 K": [0.079, 0.095, 0.43, null], "900 K": [0.11, 0.14, 0.47, null]}, "highest_power_factor_over_relaxation_time_1e10_W_per_m_K2_s": {"300 K": 5.8, "600 K": 23, "900 K": 48}, "doping_at_that_power_factor_per_cm3": {"300 K": 1e+20, "600 K": 2e+20, "900 K": 3e+20}, "seebeck_coefficient_at_that_power_factor_microvolt_per_K": {"300 K": -60, "600 K": -109, "900 K": -142}, "with_a_coefficient_of_at_least_100_microvolt_per_K": {"highest_power_factor_over_relaxation_time_1e10_W_per_m_K2_s": {"300 K": 0.99}, "doping_at_that_power_factor_per_cm3": {"300 K": 2e+18}, "seebeck_coefficient_at_that_power_factor_microvolt_per_K": {"300 K": -134}}, "gap_of_these_bands_eV": 0.74}, "structure": {"cell": {"a": 5.949, "c": 11.142}, "sites": [["Mg", "2a", 0, 0, 0], ["Cd", "2c", 0, 0.5, 0.25], ["Ge", "2b", 0, 0, 0.5], ["Ge", "2d", 0, 0.5, 0.75], ["As", "8g", 0.2232, 0.2532, 0.6232]], "relaxed_in": "r²SCAN+rVV10", "starting_structure": "a calculated one from the Open Quantum Materials Database"}, "ground_state": {"method": "r²SCAN+rVV10", "program": "dft", "energy_above_hull_meV_per_atom": 6, "magnetic_order": "none"}, "notes_on_the_results": {"notes": ["The bands have a gap of 0.74 eV, against a gap of 0.79 eV without spin–orbit coupling.", "Within 0.3 eV of their bottom, the conduction bands have minima at Γ (one valley).", "The undoped values hang on the gap, and the coefficient above all on the assumption that electrons and holes have the same relaxation time. At 600 K they hold only for a perfect crystal, since a real one's defects can outnumber so few carriers. At 300 K the gap is too wide for the sums to give them.", "A null Seebeck coefficient at one doping is where the Fermi level would lie over 0.5 eV beyond the gap, which wasn't calculated.", "The highest power factor is sought among the dopings of 10¹⁷ to 10²¹ per cm³ that give the coefficient the carriers' own sign, and leave the Fermi level within 0.5 eV of the gap. At 300, 600 and 900 K it is still rising at one of those limits. At 300 K its coefficient is under 100 μV/K in size, so the carriers' own conduction of heat would leave a poor thermoelectric.", "The remaining notes are on the crystal's structure and ground state.", "At its size, the gap in r²SCAN+rVV10 is typically 20 to 40% too narrow, by our tests, and can be under half the real one."]}, "run_times": {"this_property": ["r²SCAN single point, 2 runs (8 atoms): 10 s (4×4×4 k-mesh) and 13 s (200 k-points) on 4 vCPUs.", "r²SCAN single point with band energies, 2 runs (8 atoms, 128 k-points): 9 s (bands at 3 k-points) and 23 s (bands at 97 k-points) on 4 vCPUs.", "r²SCAN+SOC single point with band energies, 2 runs (8 atoms, 5×5×5 k-mesh): 26 s (bands at 112 k-points) and 59 s (bands at 34 k-points) on 16 vCPUs (AMD EPYC).", "r²SCAN+SOC single point with band energies, 2 runs (8 atoms, 5×5×5 k-mesh): 36 s (bands at 21 k-points) and 2.3 min (bands at 88 k-points) on 4 vCPUs.", "BoltzTraP2, band interpolation and Boltzmann transport (8 atoms, 14 bands, 223 irreducible k-points): 10 s on 4 vCPUs (Intel Xeon).", "BoltzTraP2, band interpolation and search for valleys (8 atoms, 14 bands, 223 irreducible k-points): 9 s on 4 vCPUs (Intel Xeon).", "Together these used 39 vCPU-minutes."]}}